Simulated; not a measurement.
{"formula": "NaAg2InBr6", "space_group": "R3", "property": "refractive index and optical absorption", "method": {"name": "r²SCAN+rVV10 by independent particles, moved to HSE06's gap, without excitons, local fields, phonons or spin–orbit coupling", "program": "dft", "known_error": "In our tests on 54 crystals with direct gaps over 1.2 eV, it missed the refractive index measured below the gap by 3% on average, while Abbe numbers were about a quarter too high, and absorption near the edge was often only half the measured."}, "notes": ["The onsets share the error of HSE06's gap. In our tests on 80 compounds of Cu or Ag, HSE06 missed the measured gap by 0.35 eV on average, and was usually too narrow.", "The remaining notes are on the crystal's structure and ground state.", "r²SCAN+rVV10 puts Cu's and Ag's filled d levels too high, so such a compound's gap is typically 1 to 2 eV too narrow, and can close."], "values": {"refractive_index_at_long_wavelengths": 2.01, "electronic_permittivity": 4.03, "refractive_index_at_589_nm": 2.08, "refractive_index_at_589_nm_by_polarisation": {"across c": 2.09, "along c": 2.08}, "birefringence_at_long_wavelengths": 0.008, "birefringence_at_589_nm": 0.007, "abbe_number": null, "onset_of_direct_absorption_at_1_per_μm_eV": 3.09, "onset_above_band_gap_eV": 0.6, "onset_of_direct_absorption_at_10_per_μm_eV": 3.82, "direct_absorption_at_589_nm_per_μm": 0, "efficiency_of_an_ideal_solar_cell_0.5_μm_thick_by_direct_absorption_percent": 4.8}, "structure": {"cell": {"a": 7.07, "c": 19.171}, "sites": [["Na", "3a", 0, 0, 0], ["Ag", "3a", 0, 0, 0.1901], ["Ag", "3a", 0, 0, 0.7029], ["In", "3a", 0, 0, 0.5082], ["Br", "9b", 0.0255, 0.3409, 0.0971], ["Br", "9b", 0.0328, 0.6724, 0.2601]], "relaxed_in": "r²SCAN+rVV10", "starting_structure": "a calculated one from the Alexandria database"}, "ground_state": {"method": "r²SCAN+rVV10", "program": "dft", "energy_above_hull_meV_per_atom": 26, "magnetic_order": "none"}, "notes_on_the_results": {"notes": ["Every transition is moved up by 0.79 eV, which makes the least direct gap 2.49 eV, as in HSE06. That is also its band gap.", "The transition across r²SCAN+rVV10's least direct gap, at Γ, is weak: its Kane energy 2|p|²/m is 0.04 eV, as a mean over polarisations (0.07 across c and 0.00 along c). That is summed over the 2 transitions within about 0.03 eV of the lowest. The first transition at that point whose mean Kane energy is 1 eV or more lies 1.15 eV higher.", "Direct absorption that is under 1 per μm, but can still matter in a thick piece, begins at the least direct gap of 2.49 eV.", "The polarisations' onsets lie close together: their spread, from where one reaches 1 per μm to where all do, is 0.03 eV.", "Up to 9 eV, the mean ε₂, smoothed by 0.1 eV, has peaks of 1.5 at 4.0 eV, 5.5 at 7.2 eV and 5.8 at 8.4 eV.", "The mean index rises by 0.0728 from 656 to 486 nm, for an Abbe number of 14.9, which doesn't count, since the crystal absorbs at or near those wavelengths.", "Sunlight (AM1.5G) offers 6.3 mA/cm² above the band gap of 2.49 eV, of which a film 500 nm thick on a mirror, with no reflection at its front, absorbs 2.4. With only the radiative loss of a perfect absorber with that gap, a film's efficiency would be 4.8%."]}, "run_times": {"this_property": ["HSE06 single point with band energies (10 atoms, 50 k-points, bands at 2 k-points): 44 s on 16 vCPUs (Intel Xeon).", "r²SCAN+rVV10 single point with independent-particle optics (10 atoms, 4×4×4 k-mesh, 101 bands, k·p interpolation between the k-points): 60 s on 4 vCPUs (Intel Xeon).", "r²SCAN+rVV10 single point with independent-particle optics (10 atoms, 4×4×4 k-mesh, 1 k-point for the optics, 19 empty bands): 58 s on 4 vCPUs (Intel Xeon).", "Together these used 20 vCPU-minutes."]}}